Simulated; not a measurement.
{"film": "amorphous Ga–Zn oxide (Ga:Zn = 1:1)", "defect": "one H in an oxygen vacancy", "series": "Single H atoms in oxygen vacancies in amorphous Ga–Zn oxide (Ga:Zn = 1:1), from site to site", "method": "Plane-wave PAW DFT in our DFT code, at the one k-point (¼, ¼, ¼) and at the film's own fixed lattice. r²SCAN found the structures, with the middle of a smooth cutoff at 330 eV in the searches and then at 540 eV. HSE06, DD-PBE0 and HISS are single points at those structures, at 510 eV. DD-PBE0 has 1/ε∞ = 0.306 of exact exchange, by the film's calculated ε∞, and HISS is a double range-separated hybrid. An even number of electrons was relaxed without spin, and then tested for a lower magnetic state in r²SCAN, but in the hybrids only at saddles with a narrow gap. \"HSE06, relaxed\" is no single point, but has each structure converged again in HSE06. At each charge DFT relaxed starting structures about the site, and for a full shell that stayed there a learned potential proposed more. The lowest form at the site was taken, which needn't be the lowest in the cell. Where hops were searched, it then settled, step by step, into any lower minimum that it reaches with its electrons kept, either over less than 0.2 eV or, if that minimum is no hop away, by a way no higher than its lowest hop. Values are for the settled form unless they say otherwise. Only forms with the H on metal were searched, and a hydroxyl beside trapped electrons may lie lower. Further electrons count as the defect's if a metal within 4.2 Å of the H has a good share of them, so their trap may be a new bond beside it. Some starts at −1 moved metals or an O by 1 to 3 Å to make room for one, and how fast such a form arises is unknown. The learned potential followed up only the first round of those starts, and only where that gave a new or lower form. A formation energy has the Fermi level at the conduction edge, counts O from ½O₂ and H from ½H₂ at rest, and has Kumagai and Oba's correction for a charge's images. A level (q/q′) is the Fermi level at which those charges tie. Levels are counted from the same method's conduction edge in the perfect cell, with its atoms at rest, so a negative one is in the gap and a positive one in the band. That edge is at Γ, from a 2×2×2 mesh. Electrons that spread over more than a quarter of the atoms are the band's, and give no value. Atoms' shares and charges, lengths and harmonic wavenumbers are r²SCAN's. A free energy adds the ideal gas and three modes for each atom that comes or goes, and no other change in the film's vibrations or edges. To see whether the glass itself had relaxed, each full shell's form was undone, with any missing O put back in the best of up to 25 holes. A form one hop away wasn't, and may include such a gain. It's the end of one of the lowest few hops, and others may end lower. In, Ga and Zn count as bonded to O within 2.65, 2.35 and 2.5 Å, and to H within 2.45, 2.2 and 2.25. A bond to O is broken or made if it passes that by 0.15 Å on both sides. Coordinates are in Å from the O, the vacant site, the H or the middle of two H.", "film's_making": "The film is modelled by 8 cubic, periodic and stoichiometric cells of 162 atoms, with no surface and no hydrogen of their own. A learned potential cooled each from a melt, at 10 K/ps from 1,900 to 700 K, at no pressure. r²SCAN relaxed the cells to zero pressure, though a cube keeps a shear stress of about 1 GPa, and aged them: it put a vacancy (neutral, and +2) or a proton at each O, or a hydride beside each metal atom, relaxed, undid that and relaxed again, and kept any form that was over 0.04 eV lower with no O–O or metal–metal bond. A wider search can still find lower ones. A sputtered or ALD film isn't made so, and its structure may differ.", "known_errors": "At 34 sites r²SCAN's search was repeated with twice the effort and another seed. Of their 60 forms, 49 kept their energy within 0.05 eV. Seven came out lower, by up to 0.4 eV (about 30% of r²SCAN's gap), and four higher, by up to 0.75. Forms in five compositions were relaxed again in cells eight times as large, in r²SCAN at the lower cutoff and with no new search. Some bare vacancies then gave their electrons to the band, and fell by 0.4 to 1.5 eV (30% of r²SCAN's gap or more), so the small cell can hold forms that a film wouldn't. They were all three neutral ones whose filled level lay within 0.3 eV of the conduction edge, three of 13 from there to 0.7, and seven of nine at +1 within 0.6, but none of 13 deeper forms. With electrons kept at the defect, 39 levels moved by 0.05 eV (root mean square; 4% of that gap), and 81 formation energies by 0.06, but 20 others, in which more than five atoms move over 0.5 Å, by 0.18 (15%). At the same structures, 16 r²SCAN levels differed in VASP by 0.04 eV, and 40 formation energies by 0.07 (root mean squares; 3 and 5% of the gap). From each method's conduction edge, 29 levels lay on average 0.57 eV higher in r²SCAN than in the RPA with G₀W₀'s edge, and 0.40 higher in HSE06 (19 and 14% of G₀W₀'s gap). DD-PBE0's and HISS's differed from the RPA's by 2 and 5% of it (root mean squares), though their gaps are 17% wider. Those tests were made before starts that rearrange the film were added at −1. With about twice the starts, that form's energy then stayed within 0.05 eV at 11 of 16 sites, fell at two, by up to 0.7 eV (about half of r²SCAN's gap), and rose at three, by up to 0.5. In cells eight times as large, 20 forms with two electrons trapped beside one H were relaxed again too. Five of the nine whose filled level lay over r²SCAN's conduction edge or within 0.3 eV of it gave them to the band, but none of 11 deeper ones. With their electrons kept, their levels moved by 0.05 eV (root mean square; 3% of r²SCAN's gap). ", "lab_check": "We found no measured thermodynamic level or formation energy of this defect in an amorphous film, so those and their trends with composition are unchecked. In crystalline ZnO, r²SCAN makes H on an O site a shallow donor, as is observed. Five of hydrogen's harmonic wavenumbers in crystalline ZnO and In₂O₃ were 5.3% from measured ones in r²SCAN (root mean square, with the stretches' anharmonicity taken out), which just misses our bar of 5%. This defect's two were 8% low and 5% high. HSE06's gap of amorphous InGaZnO₄ is 21% under measured ones, and DD-PBE0's and HISS's are 8 to 9% over.", "cell": {"atoms": "Ga36 Zn36 O90", "side_Å": 12.64, "film's_density_g/cm³": 5.17}, "site": "cell 4, site 72 (Ga2Zn), an O that was chosen at random, apart from its cell's others", "that_O_in_the_perfect_film": {"its_metals_(and_how_many_O_each_has)": "Ga at 1.85 Å (4 O), Ga at 1.89 Å (4 O), Zn at 1.97 Å (4 O)", "Bader_charge_e": -1.34, "electron's_potential_energy_over_the_mean_at_O_eV": -0.13, "atoms_within_3.5_Å_xyz": "O 0.00 0.00 0.00; Ga -1.64 0.73 -0.45; Ga 1.29 -0.73 1.17; Zn 1.10 1.38 -0.88; Zn -1.41 -1.17 1.83; O -0.21 1.38 -2.29; O -2.61 0.12 0.98; O 2.45 0.68 1.25; O 0.36 -0.86 2.74; O 1.87 -2.27 0.48; O -2.53 -0.05 -1.92; O -1.93 2.55 -0.68; O 1.08 3.15 0.07; Ga -1.09 0.06 -3.16; O -0.86 -3.00 1.27; Zn 0.53 -3.41 -0.23"}, "cell's_gap_eV": {"r²SCAN": 1.6, "HSE06": 2.83, "DD-PBE0": 4.1, "HISS": 3.76, "HSE06, relaxed": 2.86}, "calculated_static_permittivity_in_the_correction": 10.8, "charges": [{"charge": "+1", "starting_structures": "29", "hydrogen_is": "H on metal", "hydrogen": [{"nearest_O_Å": 2.388, "its_metals": "Ga at 1.66 Å (3 O), Ga at 1.92 Å (4 O), Zn at 2.21 Å (4 O)", "Bader_charge_e": -0.48}], "from_the_chosen_site_Å": 0.4, "film's_change": {"furthest_move": "Zn by 1.05 Å", "move_over_0.5_Å": "2 Zn and 1 O", "bonds_broken": "1 Ga–O and 3 Zn–O", "bonds_made": "2 Zn–O"}, "atoms_within_3.5_Å_xyz": "H 0.00 0.00 0.00; Ga 1.37 -0.52 0.78; Ga -1.43 0.95 -0.85; Zn -1.23 -1.00 1.54; O -0.05 1.02 -2.16; O -2.35 0.34 0.63; O 0.56 -0.73 2.43; O 1.98 -2.02 0.02; O 2.57 0.84 0.90; O -0.69 -2.85 0.98; Zn 1.29 2.35 -1.80; O -2.49 0.14 -2.25; O 1.06 3.24 -0.10; Zn 0.70 -3.32 -0.50; O -1.86 2.76 -1.04", "H's_wavenumbers_cm⁻¹": [1638, 862, 551], "formation_energy_eV": {"r²SCAN": 3.98, "HSE06": 4.13, "DD-PBE0": 4.7, "HISS": 4.71, "HSE06, relaxed": 4.14}, "of_which_the_images'_correction_in_r²SCAN_eV": 0.1, "to_add_for_a_free_energy_eV": {"for its H, against 0.05 bar of H₂": {"100 °C": 0.3}, "note": "Those two gases can't be in equilibrium together. In H₂, water sets a far lower potential for O, which wasn't calculated."}}, {"charge": "0", "starting_structures": "12, of which 1 gave electrons to the conduction band", "hydrogen_is": "H on metal", "hydrogen": [{"nearest_O_Å": 2.524, "its_metals": "Ga at 1.63 Å (4 O), Zn at 1.86 Å (4 O)", "Bader_charge_e": -0.45}], "trapped_electrons": {"of_the_highest_filled_level": "Ga with 3 O has 32% (and gains 0.54 e), Zn with 4 O has 11% (and gains 0.11 e)", "closest_of_those_metals": "Ga–Zn at 2.79 Å, against 3.80 in the perfect film"}, "from_the_chosen_site_Å": 0.32, "film's_change": {"furthest_move": "Ga by 0.96 Å", "move_over_0.5_Å": "1 Ga"}, "trapped_electrons'_Kohn–Sham_level_eV": {"r²SCAN": -0.39, "HSE06": -1.07, "DD-PBE0": -2.2, "HISS": -1.7, "HSE06, relaxed": -1.06}, "formation_energy_eV": {"r²SCAN": 4.39, "HSE06": 4.36, "DD-PBE0": 4.46, "HISS": 4.73, "HSE06, relaxed": 4.35}}, {"charge": "−1", "starting_structures": "60, of which 9 gave electrons to the conduction band, 6 trapped their charge elsewhere in the film and 3 went to another place or bonding", "hydrogen_is": "H on metal", "hydrogen": [{"nearest_O_Å": 2.473, "its_metals": "Ga at 1.66 Å (4 O), Zn at 1.84 Å (4 O)", "Bader_charge_e": -0.47}], "trapped_electrons": {"of_the_highest_filled_level": "Ga with 3 O has 22% (and gains 0.74 e), Zn with 3 O has 21% (and gains 0.47 e)", "closest_of_those_metals": "Ga–Zn at 2.44 Å, against 3.80 in the perfect film"}, "from_the_chosen_site_Å": 0.27, "film's_change": {"furthest_move": "Ga by 1.28 Å", "move_over_0.5_Å": "3 Ga, 2 O and 1 Zn", "bonds_broken": "2 Ga–O and 5 Zn–O", "bonds_made": "2 Ga–O and 2 Zn–O"}, "atoms_within_3.5_Å_xyz": "H 0.00 0.00 0.00; Ga -1.41 0.69 -0.52; Zn 1.29 1.18 -0.57; Zn -0.96 -1.01 1.97; O 0.07 1.32 -2.09; O -2.20 0.27 1.13; O 2.46 0.64 0.97; O 0.80 -0.79 2.86; O -2.58 0.06 -1.74; Zn 0.59 -3.06 -0.04; O -1.65 2.58 -0.63; O 2.11 -2.24 0.65; O -0.71 -2.92 1.45; Ga 2.48 -1.04 2.02; O 1.31 3.11 0.11", "H's_wavenumbers_cm⁻¹": [1524, 1088, 601], "trapped_electrons'_Kohn–Sham_level_eV": {"r²SCAN": -1.06, "HSE06": -1.83, "DD-PBE0": -2.95, "HISS": -2.45, "HSE06, relaxed": -1.84}, "formation_energy_eV": {"r²SCAN": 3.86, "HSE06": 3.48, "DD-PBE0": 3.06, "HISS": 3.51, "HSE06, relaxed": 3.45}, "of_which_the_images'_correction_in_r²SCAN_eV": 0.09, "to_add_for_a_free_energy_eV": {"note": "Those two gases can't be in equilibrium together. In H₂, water sets a far lower potential for O, which wasn't calculated."}}], "level_(+1/−1)_from_the_conduction_edge_eV": {"r²SCAN": -0.06, "HSE06": -0.33, "DD-PBE0": -0.82, "HISS": -0.6, "HSE06, relaxed": -0.35}, "stable_charge_at_the_conduction_edge,_before_any_hop": {"r²SCAN": "−1", "HSE06": "−1", "DD-PBE0": "−1", "HISS": "−1", "HSE06, relaxed": "−1"}, "those_methods_agree_on_it": true, "formation_energy_of_this_site's_vacancy_with_no_H,_before_any_settling_elsewhere,_by_charge_eV": {"+2": {"r²SCAN": 4.0, "HSE06": 4.36, "DD-PBE0": 5.41, "HISS": 5.16, "HSE06, relaxed": 4.39}, "0": {"r²SCAN": 4.11, "HSE06": 3.97, "DD-PBE0": 4.07, "HISS": 4.37, "HSE06, relaxed": 3.96}}, "energy_of_filling_it_from_H₂,_for_each_H,_with_electrons_at_the_conduction_edge_eV": {"from charge 0 to +1": {"r²SCAN": -0.13, "HSE06": 0.16, "DD-PBE0": 0.63, "HISS": 0.35, "HSE06, relaxed": 0.18}, "from charge +2 to +1": {"r²SCAN": -0.01, "HSE06": -0.23, "DD-PBE0": -0.71, "HISS": -0.44, "HSE06, relaxed": -0.25}}, "notes": ["At charge 0, in r²SCAN, the highest filled level lies over the conduction edge or within 0.6 eV of it, so in a larger cell the band may take its electrons.", "At charge −1, the film doesn't go back once the defect is undone, but in r²SCAN stays 0.50 eV over where it began."], "note_on_the_runs": "A run of rough relaxations has up to four, with the time of all and the steps of the longest.", "run_times": ["rough r²SCAN relaxations of a search, in our DFT code, 51 runs (162 atoms): 106 to 3,366 s each on 4 vCPUs (AMD EPYC, Intel Xeon).", "relaxations with a learned potential, and not DFT, 2 runs (162 atoms): 6 s each on one shared H100.", "r²SCAN relaxation and single point, in our DFT code, 4 runs (162 atoms): 267 to 975 s each on 8 vCPUs (Intel Xeon).", "single points in HSE06, DD-PBE0, HISS, with the search for lower states, in our DFT code, 3 runs (162 atoms): 39 to 213 s each on one H100.", "HSE06 relaxation and single point, in our DFT code, 3 runs (162 atoms): 26 to 86 s each on one H100.", "r²SCAN force constants by finite differences, in our DFT code, 3 runs (162 atoms): 156 to 339 s each on 8 vCPUs (AMD EPYC, Intel Xeon).", "the molecule O₂ in each method, in our DFT code (2 atoms): 79 s on one H200.", "the molecule H₂ in each method, in our DFT code (2 atoms): 50 s on one H200.", "rough r²SCAN relaxations of a search, in our DFT code (162 atoms): 8 s on one H200.", "r²SCAN relaxation and single point, in our DFT code (162 atoms): 13 s on one H200.", "single points in HSE06, DD-PBE0, HISS, with the search for lower states, in our DFT code (162 atoms): 40 s on one H200.", "HSE06 relaxation and single point, in our DFT code (162 atoms): 18 s on one H200.", "single points in r²SCAN, HSE06, DD-PBE0, HISS, with the search for lower states, in our DFT code (162 atoms): 104 s on one H200.", "single points in HSE06, with the search for lower states, in our DFT code (162 atoms): 31 s on one H200."]}